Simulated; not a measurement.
{"property": "how strain changes a hop's barrier", "host": "wurtzite BeO", "formula": "BeO", "defect": "an interstitial Ti", "symbol": "Ti_i", "method": "Plane-wave PAW DFT, in a supercell of 224 sites with one k-point away from Γ, Gaussian smearing of 0.01 eV and no symmetry, at 0 K and without vibrations, dispersion or spin–orbit coupling. The starts are the lowest form and the highest saddle of the lowest path for long-range travel that a search with elastic bands had found in r²SCAN, without strain and with an older build. r²SCAN relaxed the atoms to 0.005 eV/Å without strain, and to 0.01 at each strain of the series. The saddle, to twice those forces, came from a minimum-mode search that tested its curvature and order once but not its ends, and was mostly followed by relaxations across that mode and our own Newton steps along it. HSE06 and PBEsol each moved the atoms again, without strain. Each method has its own lattice and elastic constants, and its cutoff's middle is 570 eV in r²SCAN, 510 eV in HSE06 and 510 eV in PBEsol. Each relaxed cell was searched for lower electronic states, with an open shell's net spin held. A strained one starts from the unstrained structure and magnetic order, so another form may come lower under strain. Dipoles come from the stress less the perfect supercell's, averaged over the defect's own symmetry. Charged formation energies have Kumagai and Oba's correction, with r²SCAN's static permittivity and its slope in the strain. Their dipoles take the band edge's own slope, in place of the program's estimated offset. A barrier is a plain difference of energies.", "known_error": "This kind missed its check against measurements. The main methods missed five measured migration volumes, all small, by 93% of their mean size on average. Only one was in a host with a gap, germanium, where r²SCAN has the right sign but over twice the size. No saddle's anisotropy was checked. A migration volume can depend on the supercell's size, mostly in oxides and Ge. In r²SCAN a larger supercell changed 13 of 77 migration volumes by over 10% and 0.5 Å³, with a median of 19% among those. Ten of them were among the 32 in oxides, and two among the five in Ge.", "definitions": "Strain and stress are positive in tension. The conventional cell's a lies along x and its b in the plane of x and y, and tensors are listed as xx, yy, zz, yz, xz and xy. The elastic dipole is minus the formation energy's slope in the strain, with the atoms' chemical potentials fixed. The relaxation volume is that energy's slope in the pressure, where 1 Å³ is 6.24 meV/GPa. It's the crystal's change of volume at a fixed number of sites. An atom's listed neighbours are only its nearest, and may leave out bonds that are over about a tenth longer. A charged defect's values depend on where its electrons go, and have the Fermi level tied to the valence band's top unless they name the conduction band. Where a strain splits either edge, dipoles and slopes take its mean. The barrier is the saddle's energy over the lowest form's, which needn't lie beside it, and leaves out the defect's formation. The migration dipole is the saddle's less the mean over the lowest form's orientations, and a positive migration volume means that pressure raises the barrier. Under biaxial strain the crystal is a film on the named plane with a free face, and under uniaxial stress a bar along the named direction with free sides, both by linear elasticity. Slopes are for the printed orientation under each equivalent plane or direction. The series takes at each sign the one that lowers the energy most, as if the defect could turn, and does so for the form and the saddle separately, so it gives the easiest copy of this hop, which needn't be enough for long-range travel. The barrier's slopes hold only while a strain splits the lowest form's orientations by less than kT.", "notes": ["In its lowest form the added Ti has taken a site of Be, and the atom between the sites is the Be that it ousted.", "This charge needn't be the stable one at a given Fermi level.", "Without strain, one such path runs only within one plane, or any equivalent one, and the search found none as low that spreads further.", "All the methods share a supercell and k-point that needn't have the host's symmetry. Where an unpaired electron has nearly equal orbitals to choose from, that can pick one or turn the dipole."], "host_crystal": {"space_group": "P6_3mc", "a_b_c_Å": {"r²SCAN": [2.691, 2.691, 4.371], "HSE06": [2.684, 2.684, 4.357], "PBEsol": [2.692, 2.692, 4.371]}, "volume_per_atom_Å3": {"r²SCAN": 6.85, "HSE06": 6.8, "PBEsol": 6.86}, "bulk_modulus_GPa": {"r²SCAN": 225, "HSE06": 228, "PBEsol": 217}, "elastic_constants_in_r²SCAN_GPa": {"C11": 462, "C12": 125, "C13": 87, "C33": 501, "C44": 149, "C66": 168}, "band_gap_eV": {"r²SCAN": 8.56, "HSE06": 9.65, "PBEsol": 7.52}, "gap_under_pressure_meV_per_GPa": {"r²SCAN": 49.3, "HSE06": 50.0, "PBEsol": 48.1}}, "lowest_form": {"charge": 2, "net_spin_μB": 2, "structure_in_r²SCAN": {"point_group_within_0.04_Å": "m", "in_words": "One Ti has 3 O at 1.89 to 1.92 Å, 2 O at 2.18 to 2.19 Å, 1 Be at 2.25 Å and 3 Be at 2.51 to 2.54 Å, and lies 0.40 Å from a site of Be, which in the perfect crystal has 4 neighbours at a mean 1.65 Å. One Be lies between the sites, with 3 O at 1.55 to 1.56 Å, 3 Be at 2.03 to 2.05 Å and 1 Ti at 2.25 Å. The host's other largest moves are O by 0.37 Å, O by 0.37 Å and O by 0.34 Å. The largest moments, in μB, are 1.34 on Ti and 0.15 on Be.", "nearest_atoms_Å": ["Ti 0.66 -0.38 -0.82", "Be -0.66 0.38 0.82", "O -1.98 -0.34 1.22", "O 0.60 -0.35 1.36", "O -0.69 1.89 1.22", "O 2.29 -1.32 -1.02", "O 0.66 1.52 -1.08", "O -0.99 -1.33 -1.08", "Be -0.68 -1.33 1.91", "Be 0.81 1.26 1.92", "Be -2.18 1.26 1.89", "O 0.65 -0.38 -3.01", "Be 2.13 -1.23 -2.67", "Be 0.66 1.32 -2.71", "Be -0.81 -1.23 -2.71"]}, "Bader_charges_and_volumes_in_r²SCAN": "Ti +1.50 e and 9.3 Å³; Be +1.59 e and 1.8 Å³; the perfect host's Be +1.76 e and 1.4 Å³; the perfect host's O -1.76 e and 12.3 Å³", "elastic_dipole_eV": {"r²SCAN": [24.8, 24.7, 32.5, -0.4, 0.6, -0.1], "HSE06": [25.2, 25.0, 31.9, -0.3, 0.6, -0.2], "PBEsol": [23.0, 22.8, 31.7, -0.3, 0.6, -0.2]}, "relaxation_volume_Å3": {"r²SCAN": 19.5, "HSE06": 19.3, "PBEsol": 19.0}, "relaxation_volume_with_the_Fermi_level_at_the_conduction_band_Å3": {"r²SCAN": 35.3, "HSE06": 35.3, "PBEsol": 34.4}}, "saddle": {"charge": 2, "net_spin_μB": 2, "structure_in_r²SCAN": {"point_group_within_0.04_Å": "1", "in_words": "One Ti lies between the sites, with 3 O at 1.91 to 2.03 Å, 5 Be at 2.17 to 2.45 Å, 3 O at 2.20 to 2.26 Å and 1 Be at 2.76 Å. One Be lies between the sites, with 2 O at 1.51 to 1.55 Å and 2 Be at 2.02 to 2.05 Å. A site of Be, which in the perfect crystal has 4 neighbours at a mean 1.65 Å, is empty, with 1 O at 1.72 Å and 3 O at 1.97 to 2.02 Å from its middle. The host's other largest moves are O by 0.37 Å, O by 0.36 Å and O by 0.34 Å. The largest moments, in μB, are 1.47 on Ti.", "nearest_atoms_Å": ["Be -0.26 0.92 -0.83", "Ti 0.55 -0.73 0.63", "O -1.68 0.65 -0.38", "O 1.25 0.80 -0.51", "O -0.33 -0.17 2.22", "O -0.32 -2.08 -0.45", "Be -1.80 0.61 -2.11", "Be 1.24 0.66 -2.20", "Be 1.04 -2.78 0.13", "O 1.00 -2.51 1.84", "Be 2.62 -0.11 0.13", "O 2.34 -0.17 1.80", "O 2.35 -1.70 -0.34", "Be -0.39 -1.79 2.57", "Be 1.03 0.69 2.56", "Be 2.40 -1.76 2.41"]}, "Bader_charges_and_volumes_in_r²SCAN": "Ti +1.45 e and 8.7 Å³; Be +1.74 e and 1.4 Å³", "elastic_dipole_eV": {"r²SCAN": [20.4, 22.4, 36.8, -0.7, -4.0, 4.2], "HSE06": [20.8, 22.9, 36.4, -0.6, -3.9, 4.0], "PBEsol": [20.5, 20.8, 35.0, -0.6, -3.8, 3.8]}, "relaxation_volume_Å3": {"r²SCAN": 18.9, "HSE06": 18.8, "PBEsol": 18.7}, "relaxation_volume_with_the_Fermi_level_at_the_conduction_band_Å3": {"r²SCAN": 34.7, "HSE06": 34.8, "PBEsol": 34.1}}, "hop": {"largest_moves_between_its_ends": "Be by (-1.2, 2.4, 0.2) Å, Be by (-1.0, -0.8, 0.9) Å and Ti by (-1.2, 0.6, -0.8) Å", "barrier_eV": {"r²SCAN": 1.22, "HSE06": 1.13, "PBEsol": 1.18}, "migration_dipole_eV": {"r²SCAN": [-4.3, -2.4, 4.3, -0.7, -4.0, 4.2], "HSE06": [-4.3, -2.2, 4.6, -0.6, -3.9, 4.0], "PBEsol": [-2.3, -2.1, 3.4, -0.6, -3.8, 3.8]}, "migration_volume_Å3": {"r²SCAN": -0.6, "HSE06": -0.5, "PBEsol": -0.3}, "slopes_of_the_barrier": {"meV_per_%_of_biaxial_strain": {"(0 0 1)": {"r²SCAN": 82, "HSE06": 81, "PBEsol": 57}}, "meV_per_%_of_strain_under_uniaxial_stress": {"[1 0 0]": {"r²SCAN": 43, "HSE06": 44, "PBEsol": 23}, "[1 1 0]": {"r²SCAN": -20, "HSE06": -20, "PBEsol": -21}, "[0 1 0]": {"r²SCAN": 70, "HSE06": 67, "PBEsol": 62}}}, "classical_rates_with_an_assumed_prefactor_of_1e13_per_s": {"at_400_°C": {"log10_of_hops_per_s": {"r²SCAN": 3.9, "HSE06": 4.6, "PBEsol": 4.1}, "factor_at_1_GPa_of_pressure": {"r²SCAN": 1.1, "HSE06": 1.1, "PBEsol": 1.0}, "range_of_the_methods_in_decades": 0.7}}}, "agreement_of_the_methods": "Each of the defect's volumes and slopes has 3 methods. Of the 9 that aren't close to zero, they agree on every sign, and their range is a median 6% of the largest size.", "series_in_r²SCAN": {"hydrostatic_pressure": {"volume_change_%": [-1.5, 0.0, 1.5], "pressure_GPa": [3.47, 0.0, -3.27], "lowest_form": {"mean_distance_from_Ti_to_its_3_nearest_O_Å": [1.903, 1.909, 1.916]}, "saddle": {"mean_distance_from_Ti_to_its_3_nearest_O_Å": [1.949, 1.958, 1.967]}, "barrier_eV": [1.206, 1.219, 1.229]}, "biaxial_strain_on_(0 0 1)": {"strain_%": [-2.0, -1.0, 0.0, 1.0, 2.0], "stress_GPa": [-12.19, -5.82, 0.0, 5.32, 10.16], "volume_change_per_unit_strain": 1.65, "lowest_form": {"mean_distance_from_Ti_to_its_3_nearest_O_Å": [1.885, 1.897, 1.909, 1.921, 1.934]}, "saddle": {"mean_distance_from_Ti_to_its_3_nearest_O_Å": [1.936, 1.947, 1.958, 1.968, 1.98]}, "barrier_eV": [1.0, 1.123, 1.219, 1.287, 1.332]}, "uniaxial_stress_along_[1 0 0]_unless_another_is_named": {"strain_%": [-1.0, 0.0, 1.0], "stress_GPa": [-4.33, 0.0, 4.08], "volume_change_per_unit_strain": 0.62, "lowest_form": {"direction": ["[1 1 0]", null, "[1 0 0]"], "mean_distance_from_Ti_to_its_3_nearest_O_Å": [1.905, 1.909, 1.914]}, "saddle": {"direction": ["[0 1 0]", null, "[1 1 0]"], "mean_distance_from_Ti_to_its_3_nearest_O_Å": [1.953, 1.958, 1.963]}, "barrier_eV": [1.148, 1.219, 1.2]}}, "run_times": ["r²SCAN relaxation and search for lower states of the perfect supercell, in the DFT code (224 atoms): 176 s on 8 vCPUs (AMD EPYC).", "r²SCAN relaxation and search for lower states, in the DFT code (225 atoms): 215 s on 8 vCPUs (AMD EPYC 9755).", "r²SCAN relaxations and searches for lower states under strain of the perfect supercell, in the DFT code, 5 runs (224 atoms): 192 to 613 s each on 8 vCPUs (AMD EPYC).", "r²SCAN relaxations and searches for lower states under strain, in the DFT code (225 atoms): 1,593 s on 8 vCPUs (AMD EPYC 9755).", "r²SCAN saddle search and search for lower states, in the DFT code (225 atoms): 2,226 s on 8 vCPUs (Intel Xeon).", "r²SCAN saddle searches and searches for lower states under strain, in the DFT code (225 atoms): 3,786 s on 8 vCPUs (Intel Xeon).", "HSE06 relaxation and search for lower states of the perfect supercell, in the DFT code (224 atoms): 24 s on one H200.", "HSE06 relaxation and search for lower states, in the DFT code (225 atoms): 41 s on one H100.", "HSE06 saddle search and search for lower states, in the DFT code (225 atoms): 47 s on one H100.", "PBEsol relaxation and search for lower states of the perfect supercell, in the DFT code (224 atoms): 72 s on 8 vCPUs (AMD EPYC).", "PBEsol relaxation and search for lower states, in the DFT code (225 atoms): 150 s on 8 vCPUs (AMD EPYC 9755).", "PBEsol saddle search and search for lower states, in the DFT code (225 atoms): 310 s on 8 vCPUs (AMD EPYC 9755)."]}